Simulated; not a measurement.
{"formula": "CuP10", "space_group": "P-1", "property": "point defect", "of": {"defect": "Se on P's site", "site": ["P", "2i", 0.2504, 0.9054, 0.5453]}, "method": {"name": "r²SCAN+rVV10 supercell at one k-point, searched from several starting structures in PBEsol, corrected for its size, and set against HSE06's band edges", "program": "VASP 6.6.1, with our DFT code for the band edges and the permittivity, and pydefect 0.10.1 for the correction"}, "notes": ["Only the nearest neighbours are listed, so longer bonds may be left out.", "The remaining notes are on the crystal's structure and ground state.", "The gap in r²SCAN+rVV10 is typically 20 to 30% too narrow, by our tests."], "structure": {"cell": {"a": 7.114, "b": 11.495, "c": 11.83, "alpha": 68.08, "beta": 83.5, "gamma": 84.02}, "sites": [["Cu", "2i", 0.2294, 0.1176, 0.468], ["Cu", "2i", 0.2262, 0.823, 0.7524], ["P", "2i", 0.0542, 0.3203, 0.9201], ["P", "2i", 0.0547, 0.5482, 0.6916], ["P", "2i", 0.0619, 0.8305, 0.462], ["P", "2i", 0.0672, 0.1018, 0.2005], ["P", "2i", 0.1626, 0.8968, 0.2638], ["P", "2i", 0.1672, 0.6307, 0.5004], ["P", "2i", 0.1725, 0.1276, 0.0086], ["P", "2i", 0.1848, 0.355, 0.7338], ["P", "2i", 0.2258, 0.4393, 0.9776], ["P", "2i", 0.2491, 0.2044, 0.259], ["P", "2i", 0.2504, 0.9054, 0.5453], ["P", "2i", 0.239, 0.6117, 0.795], ["P", "2i", 0.4796, 0.4271, 0.2918], ["P", "2i", 0.4892, 0.6497, 0.0567], ["P", "2i", 0.4766, 0.9063, 0.2677], ["P", "2i", 0.4881, 0.1594, 0.5327], ["P", "2i", 0.4794, 0.6381, 0.5127], ["P", "2i", 0.4849, 0.1471, 0.0131], ["P", "2i", 0.4925, 0.8862, 0.7923], ["P", "2i", 0.5002, 0.6278, 0.2487]], "relaxed_in": "r²SCAN+rVV10", "starting_structure": "a calculated one from the Materials Project"}, "values": {"host_band_gap_eV": 1.67, "stable_charges": [1, 0, -1], "transition_levels": [{"charges": "+1/0", "above_valence_band_eV": 1.22, "below_conduction_band_eV": 0.45}, {"charges": "0/-1", "above_valence_band_eV": 1.46, "below_conduction_band_eV": 0.21}], "formation_energy_with_fermi_level_at_valence_band_top_eV": {"+1": 0.15, "0": 1.37, "-1": 2.83}, "formation_energy_with_fermi_level_in_mid_gap_eV": 0.98, "growth_for_these_energies": {"favours_the_defect": "most", "chemical_potentials_from_elements_at_0_K_eV": {"Se": -0.15, "P": -0.01}, "in_equilibrium_with": ["solid Cu₂P₇ from the Materials Project", "solid PSe from the Materials Project"]}, "unpaired_electrons": {"+1": 0, "0": 1, "-1": 0}, "capture_of_a_carrier": {"charge_before": 0, "captures": "hole", "zero_phonon_line_eV": 1.22, "relaxation_energy_eV": 0.4, "mean_phonon_energy_meV": 25, "huang_rhys_factor": 16.0, "classical_barrier_to_nonradiative_capture_eV": 0.41, "emission_peak_if_radiative_eV": 0.82, "emission_width_at_300_K_eV": 0.35}}, "ground_state": {"method": "r²SCAN+rVV10", "program": "our DFT code", "energy_above_hull_meV_per_atom": 0, "magnetic_order": "none"}, "notes_on_the_results": {"notes": ["Charges from +1 to −1 were calculated, in a supercell of 88 atoms whose images lie 12.9 Å apart. There, at one mean-value k-point, away from Γ, VASP relaxed 13 defect structures with PBEsol, and then, with r²SCAN+rVV10, the best at each charge that the defect held. A relaxation stops, often at its first step in the second functional, once it is predicted to gain under 4 meV more in the first or 8 meV in the second, and that gain is counted. One that runs out of steps may have up to 50 meV left. The size correction (after Kumagai and Oba) uses a static permittivity of 7.8 to 12.4 by axis. Of three sites it is on the one that is lowest at a charge of +1, by 0.07 and 0.20 eV in PBEsol. Its other charges were started only there, and on another site its levels may differ. Of the 20 sites that P has, only three were calculated.", "Aligned by the mean electrostatic potential, HSE06's valence-band top lies 0.31 eV below r²SCAN+rVV10's, and its conduction-band bottom 0.20 eV above r²SCAN+rVV10's, whose gap is 1.15 eV with the supercell's settings. Unless it is said below, a deep level stays put while those edges move, so its depth changes by that edge's shift.", "At a charge of +1, it has 2 P at 2.30 Å and 2 Cu at 2.44 Å, where P had 2 P at 2.17 Å and 2 Cu at 2.26 Å. At a charge of 0, with one unpaired electron and 63% of the atoms' spin on one P and one Se, it has 2 P at 2.25 to 2.66 Å and 2 Cu at 2.40 to 2.45 Å, where P had 2 P at 2.17 Å and 2 Cu at 2.26 Å. At a charge of −1, it has 1 P at 2.23 Å and 2 Cu at 2.39 Å, where P had 2 P at 2.17 Å and 2 Cu at 2.26 Å (of which 1 P is now 3.09 Å away), and one P atom has moved 0.8 Å away from the defect's site.", "At a charge of 0 the defect can capture a hole from the valence-band top, which frees 1.22 eV. The atoms then move, by 2.3 amu^½ Å in mass-weighted distance, and give 0.40 eV to phonons, so the emission peaks at 0.82 eV. By the forces that set off that motion, the phonons' mean energy is 25 meV, and so the Huang–Rhys factor is 16. That makes the band 0.24 eV wide at half its height in the cold, and 0.35 eV at 300 K. The two states' parabolas cross 0.41 eV up, which is the classical barrier to capture without light. Any error in HSE06's gap passes into these energies. Stiff modes rule the phonons' mean energy, so the Huang–Rhys factor is a lower bound. In our tests in GaN, this method's emission peaks were 0.15 to 0.9 eV too low."], "on_the_method": {"known_error": "Twenty donors' levels were 0.15 eV from measured ones on average, but the seven deeper than 0.1 eV were 0.4 off and the worst 1.4; formation energies were 0.5 eV off for Schottky and Frenkel pairs, nearly all in halides, and a like calculation of neutral oxygen vacancies was 0.8 eV off."}}, "run_times": {"this_property": ["Our DFT code, r²SCAN single point, 2 runs (44 atoms): 15 s (12 k-points) and 27 s (54 k-points) on 16 vCPUs (AMD EPYC).", "Our DFT code, r²SCAN single point with band energies, 3 runs (44 atoms, 12 k-points): from 28 s (bands at 45 k-points) to 51 s (bands at 84 k-points) on 16 vCPUs (AMD EPYC), summing to 1.9 min.", "Our DFT code, HSE06 single point with band energies (44 atoms, 8 k-points, bands at 5 k-points): 7.0 min on 32 vCPUs (AMD EPYC).", "Our DFT code, r²SCAN single point with band energies (44 atoms, 24 k-points, bands at 4 k-points): 15 s on 16 vCPUs (AMD EPYC).", "Our DFT code, r²SCAN DFPT Γ-point phonons, permittivity and Born charges with their ground state (44 atoms, 36 k-points, further k-points of its own for the field's response): 10 min on 16 vCPUs (AMD EPYC).", "pydefect, finite-size charge corrections, 14 runs: 2 s each on 4 vCPUs (AMD EPYC), summing to 28 s.", "Its runs, timed or not, include those on the perfect crystal, and any on an element, but not those behind its hull of competing phases."]}}